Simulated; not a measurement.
{"formula": "CsKFeCl4", "space_group": "P2_1", "property": "effective masses", "method": {"name": "r²SCAN+U+rVV10 without spin–orbit coupling or phonons, as the bare bands' conductivity masses, averaged over each edge's carriers at 300 K", "program": "The DFT code and BoltzTraP2 26.3.1"}, "notes": ["A carrier's mass is the harmonic mean over directions.", "The distance to the next band is the least at one k-point, among the states within 0.1 eV of the edge.", "The moments are held in their order, which a real crystal may have lost at 300 K. Another order, even of nearly the same energy, can halve or double a heavy mass.", "Values are capped at 50 mₑ. A heavier mass is only rough, and the interpolation's noise can make it far too light.", "These masses can depend strongly on the U, and with the same U two codes differed by a quarter in one of our tests. Real carriers in such a crystal may hop as small polarons, which are left out.", "Coordinates of k are in the reciprocal axes of the conventional cell.", "The remaining notes are on the crystal's structure and ground state.", "In our tests on five chlorides and bromides, the gap in r²SCAN with a U was up to 1.5 eV too narrow.", "r²SCAN+U+rVV10 can choose the wrong magnetic order, or give one to a crystal that really has none.", "With a U, an order of the d orbitals can distort a crystal far more than it really does."], "caution": "Some of these results are doubtful; see the notes after them.", "values": {"electron_mass_mₑ": "over 50", "electron_masses_by_direction_mₑ": {"at 5° from a": "over 50", "along b": "over 50", "at 5° from the normal to the ab plane": "over 50"}, "electron_density_of_states_mass_mₑ": 26, "effective_density_of_conduction_states_at_300_K_per_cm3": 3.3e+21, "conduction_bottom_at": "zone-boundary point k = (0, 0.5, 0.5)", "distance_to_the_next_conduction_band_of_its_spin_eV": 0.28, "hole_mass_mₑ": 11, "hole_masses_by_direction_mₑ": {"along a": 7.0, "along b": 8.5, "normal to the ab plane": "over 50"}, "hole_density_of_states_mass_mₑ": 8.5, "effective_density_of_valence_states_at_300_K_per_cm3": 6.2e+20, "valence_top_at": "zone-boundary point k = (0.5, 0.5, 0)", "distance_to_the_next_valence_band_of_its_spin_eV": 0.95}, "structure": {"cell": {"a": 6.321, "b": 7.211, "c": 9.426, "beta": 104.04}, "sites": [["Cs", "2a", 0.2449, 0, 0.405], ["K", "2a", 0.3373, 0.4906, 0.0276], ["Fe", "2a", 0.1132, 0.0153, 0.7872], ["Cl", "2a", 0.1689, 0.0491, 0.0389], ["Cl", "2a", 0.239, 0.5008, 0.3473], ["Cl", "2a", 0.2854, 0.7467, 0.7444], ["Cl", "2a", 0.3017, 0.2681, 0.7324]], "relaxed_in": "r²SCAN+U+rVV10 (U = 2.5 eV on Fe)", "starting_structure": "a calculated one from the Alexandria database"}, "ground_state": {"method": "r²SCAN+U+rVV10", "program": "dft", "energy_above_hull_meV_per_atom": 44, "magnetic_order": "antiferromagnetic"}, "notes_on_the_results": {"notes": ["Electrons, whose edge lies at the zone-boundary point k = (0, 0.5, 0.5): 400 mₑ at 5° from a, 530 along b and 930 at 5° from the normal to the ab plane, with a harmonic mean of 550. Their density-of-states mass, with all bands and valleys, is 25.9 mₑ. At the edge's own wavevector, the next band of its spin lies 0.35 eV higher. Among the states within 0.1 eV of the edge, that vertical distance falls to about 0.28 eV.", "Holes, whose edge lies at the zone-boundary point k = (0.5, 0.5, 0): 6.98 mₑ along a, 8.51 along b and 2300 normal to the ab plane, with a harmonic mean of 11.5. Their density-of-states mass, with all bands and valleys, is 8.52 mₑ. At the edge's own wavevector, the next band of its spin lies 1.32 eV lower. Among the states within 0.1 eV of the edge, that vertical distance falls to about 0.95 eV.", "The remaining notes are on the crystal's structure and ground state.", "The crystal's relaxation moved far from the starting structure.", "The crystal's relaxation began in space group P2_1/m with 14 atoms in the primitive cell, and didn't keep that symmetry."], "on_the_method": {"known_error": "We have no test on magnets or on bands as narrow as its electrons' and holes', whose masses depend strongly on the functional and the U, and whose real carriers often hop as small polarons."}}, "run_times": {"this_property": ["r²SCAN+U+rVV10 single point with band energies, 4 runs (14 atoms, 90 k-points, spin-polarised): from 54 s (bands at 74 k-points) to 2.2 min (bands at 320 k-points) on 16 vCPUs (Intel Xeon), summing to 6.8 min.", "BoltzTraP2, band interpolation and Boltzmann transport (14 atoms, 8 bands, 161 irreducible k-points): 3 s on 4 vCPUs (AMD EPYC).", "Together these used 1.8 vCPU-hours."]}}